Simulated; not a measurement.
{"formula": "PtB", "space_group": "P-3m1", "property": "electron–phonon coupling and superconductivity", "method": {"name": "Harmonic phonons and their coupling to the electrons by linear response in PBEsol, with spin–orbit coupling, and then the isotropic Eliashberg equations, with an assumed μ* of 0.13, the conventional value (arXiv:cond-mat/9604124), which we take at the phonons' root mean square energy", "program": "dft", "known_error": "In our tests on 11 heavy superconductors it gave 0.4 to 3.4 times the measured transition temperatures, and typically 0.8 times."}, "notes": ["The mesh of phonons stands for a supercell 12 Å wide. The electrons' smearing of 0.4 eV, with which the phonons were calculated, can hide a weak charge-density wave. For the sums over the Fermi surface, the phonons and their coupling were interpolated onto a much denser mesh.", "A transition temperature of zero means that none was found down to 0.1 K.", "It's in PBEsol since we don't run r²SCAN's linear response with spin–orbit coupling."], "caution": "Some of these results are doubtful; see the notes after them.", "structure": {"cell": {"a": 3.089, "c": 5.619}, "sites": [["Pt", "2d", "1/3", "2/3", 0.2072], ["B", "2d", "1/3", "2/3", 0.5874]], "relaxed_in": "r²SCAN", "starting_structure": "a calculated one from the Open Quantum Materials Database"}, "values": {"electron_phonon_coupling_lambda": 0.1, "lambda_by_the_element_that_moves": {"Pt": 0.08, "B": 0.02}, "three_lowest_branches_share_of_lambda_percent": 62, "most_strongly_coupled_share_of_the_zone_that_gives_half_of_lambda_percent": 10, "superconducting_temperature_K": 0.0, "superconducting_temperature_at_other_mu_star_K": {"0.10": 0, "0.16": 0}, "superconducting_temperature_anisotropic_K": 0.0, "sommerfeld_coefficient_with_phonon_enhancement_mJ_per_K2_per_mol_of_formula_units": 0.47, "states_of_both_spins_at_fermi_level_per_eV_per_atom": 0.09, "plasma_energy_eV": 2.6, "root_mean_square_fermi_speed_1e6_m_per_s": 0.57, "coupling_weighted_logarithmic_mean_phonon_energy_meV": 13, "coupling_weighted_root_mean_square_phonon_energy_meV": 36, "lambda_times_mean_square_phonon_energy_meV2": 130, "phonon_energy_below_which_half_of_lambda_lies_meV": 10, "highest_phonon_energy_meV": 85}, "ground_state": {"method": "r²SCAN", "program": "dft", "energy_above_hull_meV_per_atom": 9, "magnetic_order": "none"}, "notes_on_the_results": {"notes": ["The values aren't for the structure given, but for the one to which it relaxes again in PBEsol without spin–orbit coupling, where its volume is 1.8% smaller.", "With an eighth of the points on the mesh for the Fermi surface, λ comes out 4% higher. The full mesh's density of states is within 3% of the converged one. The phonons' own mesh wasn't refined. At q = (0, 0, 0.5) and q = (0.5, 0, 0.5) in the reciprocal axes of the cell that is given, where a distortion would double the primitive cell, the phonons are merely interpolated, so an instability there could be missed."]}, "run_times": {"this_property": ["PBEsol single point (4 atoms, 243 k-points): 3 s on 4 vCPUs (Intel Xeon).", "PBEsol relaxation (4 atoms, 972 k-points, 7 steps): 7 s on 4 vCPUs (Intel Xeon).", "PBEsol relaxation (4 atoms, 5,808 k-points, 6 steps): 9 s on 16 vCPUs (Intel Xeon).", "PBEsol+SOC DFPT electron–phonon coupling with its ground state, Boltzmann resistivity and Eliashberg equations (4 atoms, 972 k-points, 36-point q-mesh, 18,432-point fine k- and q-mesh): 3.5 h on 60 vCPUs (Intel Xeon).", "Together these used 209 vCPU-hours."]}}